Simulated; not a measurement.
{"formula": "MnS", "space_group": "F-43m", "property": "dielectric response", "method": {"name": "r²SCAN finite displacements for the vibrations and the Born charges, by forces and Berry phases, and HSE06 perturbation theory for the electronic permittivity, at 0 K, in its magnetic order and averaged over that order's domains", "program": "dft", "known_error": "In our tests of this method on magnetic insulators in which HSE06 gave a value, most of them with a U, the electronic permittivity was typically 5% from the measured one (12 crystals, whose mean errors reached 10%), and the static one typically 7% (15, many measured at room temperature, whose mean errors reached 21%)."}, "notes": ["Perturbation theory here doesn't take r²SCAN with spin, so the electronic permittivity is HSE06's, on the same structure.", "The indices and the reflectance, at normal incidence, hold well below the gap and above the vibrations, and the polarisability is by Clausius and Mossotti's relation.", "The listed frequencies are harmonic, at Γ and transverse, with each degenerate set given once. Stability away from Γ wasn't calculated.", "The static permittivity is for a cell that keeps its shape, so it leaves out any part from a piezoelectric strain.", "The remaining notes are on the crystal's structure and ground state.", "r²SCAN can choose the wrong magnetic order, or give one to a crystal that really has none."], "caution": "The crystal's structure or ground state is in some doubt; see the notes after the results.", "structure": {"cell": {"a": 5.541}, "sites": [["Mn", "4a", 0, 0, 0], ["S", "4c", 0.25, 0.25, 0.25]], "relaxed_in": "r²SCAN", "starting_structure": "a measured one from the Crystallography Open Database"}, "values": {"static_permittivity": 7.6, "electronic_permittivity": 5.08, "ionic_permittivity": 2.52, "refractive_index": 2.25, "principal_refractive_indices": [2.254, 2.254, 2.254], "birefringence": 0.0, "reflectance_below_the_gap": 0.148, "electronic_polarisability_Å3_per_formula_unit": 5.85, "static_permittivity_tensor": [[7.6, 0, 0], [0, 7.6, 0], [0, 0, 7.6]], "electronic_permittivity_tensor": [[5.08, 0, 0], [0, 5.08, 0], [0, 0, 5.08]], "born_charges_e": [{"site": "Mn", "mean": 1.9}, {"site": "S", "mean": -1.9}], "infrared_active_frequencies_cm-1": [286], "permittivity_that_each_adds": [2.52], "other_optical_frequencies_cm-1": [], "highest_polar_longitudinal_frequency_cm-1": 349}, "measured": ["Measured on MnS (α, Fm-3m): electronic permittivity 6.2.", "Measured on MnS (Fm-3m): electronic permittivity 6.8 (powder, analysis of reststrahlen reflectance).", "Measured on MnS (rock salt, Fm-3m): highest zone-centre phonon 185 cm⁻¹ (infrared reflectance).", "Measured on MnS (Fm-3m): refractive index 2.7 (at 589 nm, 6-coordinate polymorph).", "Measured on MnS (cubic): refractive index 2.67 (at 589 nm).", "Measured on MnS (alabandite, Fm-3m): refractive index 2.7 (at 671 nm).", "Measured on MnS (α, Fm-3m): static permittivity 20.", "Measured on MnS (α): static permittivity 20 (polycrystal, polished pressed powder, infrared reflectivity dispersion analysis)."], "ground_state": {"method": "r²SCAN", "program": "dft", "energy_above_hull_meV_per_atom": 0, "magnetic_order": "antiferromagnetic"}, "notes_on_the_results": {"notes": ["The ions' part of the static permittivity comes from the vibration at 286 cm⁻¹, whose kinetic energy is 63% S and 37% Mn.", "For comparison, the crystal was relaxed again and calculated wholly in PBEsol, with a U of 3.9 eV on Mn. Its volume there is 3.5% larger. Its gap on the k-mesh is then 2.82 eV. That gives a mean electronic permittivity of 5.38 and a static one of 7.85, with the lowest vibration at 284 cm⁻¹. That relaxation, and any run in PBEsol with phonons or Berry phases, count in this record's times, but not in its values.", "The remaining notes are on the crystal's structure and ground state.", "In its magnetic order, a distortion strains the crystal by up to 0.5%, which is averaged out in the structure that is given.", "Without a U, the gap in r²SCAN of a compound with moments on an open d shell can be several times too narrow."]}, "run_times": {"this_property": ["r²SCAN finite-difference Γ-point phonons with their ground state (8 atoms, 5×5×5 k-mesh, spin-polarised): 49 s on 16 vCPUs (AMD EPYC).", "r²SCAN single point with Berry-phase polarisation, 2 runs (8 atoms, 6×6×6 k-mesh, spin-polarised): 11 to 28 s each on 4 vCPUs (AMD EPYC).", "r²SCAN single point with Berry-phase polarisation, 3 runs (8 atoms, 6×6×6 k-mesh, spin-polarised): 15 to 17 s each on 16 vCPUs (AMD EPYC), summing to 47 s.", "HSE06 single point (8 atoms, 32 k-points, spin-polarised): 11 s on 16 vCPUs (AMD EPYC).", "HSE06 DFPT permittivity and Born charges with their ground state (8 atoms, 32 k-points, further k-points of its own for the field's response, spin-polarised): 2.4 min on 16 vCPUs (AMD EPYC).", "PBEsol+U single point, 2 runs (8 atoms, spin-polarised): 13 s (75 k-points) and 20 s (245 k-points) on 4 vCPUs (AMD EPYC).", "PBEsol+U relaxation (8 atoms, 75 k-points, spin-polarised, 5 steps): 18 s on 4 vCPUs (AMD EPYC).", "PBEsol+U single point with band energies, 2 runs (8 atoms, 245 k-points, spin-polarised): 18 s (bands at 3 k-points) and 30 s (bands at 38 k-points) on 4 vCPUs (AMD EPYC).", "PBEsol+U DFPT Γ-point phonons, permittivity and Born charges with their ground state (8 atoms, 75 k-points, further k-points of its own for the field's response, spin-polarised): 30 s on 16 vCPUs (AMD EPYC).", "Together these used 83 vCPU-minutes."]}}